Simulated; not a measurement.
{"formula": "Rb2TlGaF6", "space_group": "Fm-3m", "property": "Bader charges", "method": {"name": "r²SCAN, with Bader's analysis of the density", "program": "our DFT code", "known_error": "In our tests on over 100 crystals, our DFT code's and VASP's mean charges of an element differed by 0.01 e in the median, and by about 0.3 e at most, in perchlorates, where our DFT code's match a calculation with all the electrons."}, "notes": ["A Bader charge is not an oxidation state: in a salt it's usually smaller, and in an alloy it also counts how the atoms share the space.", "Our own script averages the atoms' charges, and gives any maximum of the density on a bond between two like atoms of a non-metal or metalloid to those atoms.", "The values leave out spin–orbit coupling.", "The remaining notes are on the crystal's structure and ground state.", "Without spin–orbit coupling, the gap in r²SCAN of a halide of Tl or Pb is typically about 10% too narrow.", "With spin–orbit coupling a gap in r²SCAN is usually too narrow, so it needn't be nearer the real one than the gap without."], "caution": "The crystal's structure or ground state is in some doubt; see the notes after the results.", "structure": {"cell": {"a": 9.012}, "sites": [["Rb", "8c", 0.25, 0.25, 0.25], ["Tl", "4a", 0, 0, 0], ["Ga", "4b", 0.5, 0.5, 0.5], ["F", "24e", 0.2897, 0, 0]], "relaxed_in": "r²SCAN", "starting_structure": "a calculated one from the Materials Project"}, "values": {"mean_charges_e": {"Rb": 0.92, "Tl": 0.89, "Ga": 2.18, "F": -0.82}, "mean_basin_volumes_Å3": {"Rb": 27.5, "Tl": 26.2, "Ga": 6.4, "F": 15.9}}, "ground_state": {"method": "r²SCAN", "program": "our DFT code", "energy_above_hull_meV_per_atom": 17, "magnetic_order": "none"}, "notes_on_the_results": {"notes": ["The remaining notes are on the crystal's structure and ground state.", "Another structure of this formula, one built by analogy with a form of Rb₂KGaF₆, in space group I4/m, lies 17 meV per atom below the crystal."]}, "run_times": {"this_property": ["Our DFT code, r²SCAN single point with Bader charges (10 atoms, 6×6×6 k-mesh): 11 s on 4 vCPUs (Intel Xeon)."]}}